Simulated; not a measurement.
{"formula": "Y3ScO6", "space_group": "R-3", "property": "point defect", "of": {"defect": "Cr on Sc's site", "site": ["Sc", "3b", 0, 0, 0.5]}, "method": {"name": "r²SCAN supercell at one k-point, searched from several starting structures in PBEsol, corrected for its size, and set against HSE06's band edges", "program": "VASP 6.6.1, with our DFT code for the band edges and the permittivity, and pydefect 0.10.1 for the correction", "known_error": "Twenty-nine levels of Ti to Cu, nearly all in tetrahedral semiconductors, were 0.2 eV from measured ones on average, but both in gaps of over 3.5 eV were 0.8 too high; formation energies were 0.5 eV off for Schottky and Frenkel pairs, nearly all in halides, and a like calculation of neutral oxygen vacancies was 0.8 eV off."}, "notes": ["Only the nearest neighbours are listed, so longer bonds may be left out. An element's sites are numbered in the order in which the structure lists them.", "The remaining notes are on the crystal's structure and ground state.", "The gap in r²SCAN is typically 20 to 30% too narrow, by our tests."], "caution": "Some of these results are doubtful; see the notes after them.", "values": {"stable_charges": null, "transition_levels": null, "formation_energy_with_fermi_level_at_valence_band_top_eV": null, "formation_energy_with_fermi_level_in_mid_gap_eV": null}, "structure": {"cell": {"a": 9.444, "c": 10.956}, "sites": [["Y", "18f", 0.0412, 0.267, 0.2058], ["Sc", "3a", 0, 0, 0], ["Sc", "3b", 0, 0, 0.5], ["O", "18f", 0.0278, 0.1856, 0.8797], ["O", "18f", 0.0274, 0.2092, 0.4033]], "relaxed_in": "r²SCAN", "starting_structure": "a calculated one from the Materials Cloud three-dimensional crystals database, as copied in the data set Massive Atomic Diversity"}, "ground_state": {"method": "r²SCAN", "program": "our DFT code", "energy_above_hull_meV_per_atom": 0, "magnetic_order": "none"}, "notes_on_the_results": {"notes": ["Charges from +3 to −3 were calculated, in a supercell of 80 atoms whose images lie 11.0 Å apart. There, at one mean-value k-point, away from Γ, VASP relaxed 85 defect structures with PBEsol, and then, with r²SCAN, the best at each charge that the defect held. A relaxation stops, often at its first step in the second functional, once it is predicted to gain under 4 meV more in the first or 8 meV in the second, and that gain is counted. One that runs out of steps may have up to 50 meV left. The size correction (after Kumagai and Oba) uses a static permittivity of 12.2 to 13.6 by axis. Each of two sites of Sc had its own search through the charges. The numbers here are for the site Sc2, on which the defect costs least in PBEsol at a charge of +3.", "The band edges are HSE06's, by our DFT code, 6.2 eV apart. Aligned by the mean electrostatic potential, HSE06's valence-band top lies 0.74 eV below r²SCAN's, and its conduction-band bottom 0.29 eV above r²SCAN's, whose gap is 5.19 eV with the supercell's settings. Unless it is said below, a deep level stays put while those edges move, so its depth changes by that edge's shift.", "The defect's levels aren't settled, since at a charge of −1 a run didn't finish or didn't settle.", "The study goes on without counting those runs of the defect, so none of the numbers below is settled. As the Fermi level rises through the gap, the defect's charge goes from +3 to +2, then +1, then 0, then −1, then −3. (+3/+2) lies 0.40 eV above the valence-band top and 5.82 eV below the conduction-band bottom. (+2/+1) lies 1.00 eV above the valence-band top and 5.22 eV below the conduction-band bottom. (+1/0) lies 1.89 eV above the valence-band top and 4.33 eV below the conduction-band bottom. (0/−1) lies 5.12 eV above the valence-band top and 1.09 eV below the conduction-band bottom. (−1/−3) lies 6.00 eV above the valence-band top and 0.21 eV below the conduction-band bottom. It takes more than one electron at once (negative U), and there the charge −2 lies 0.30 eV higher.", "At a charge of +3, it has 6 O at 1.87 Å, where Sc had 6 O at 2.14 Å. At a charge of +2, with one unpaired electron and 84% of the atoms' spin on one Cr, it has 6 O at 1.85 to 1.96 Å, where Sc had 6 O at 2.14 Å. At a charge of +1, with two unpaired electrons and 92% of the atoms' spin on one Cr, it has 6 O at 1.95 to 2.04 Å, where Sc had 6 O at 2.14 Å. At a charge of 0, with three unpaired electrons and 98% of the atoms' spin on one Cr, it has 6 O at 2.06 Å, where Sc had 6 O at 2.14 Å. At a charge of −1, with four unpaired electrons and 96% of the atoms' spin on one Cr, it has 6 O at 2.12 to 2.39 Å, where Sc had 6 O at 2.14 Å.", "Formation energy, not settled: 0.64 eV with the Fermi level in mid-gap (−2.65 eV at the valence-band top and −0.88 eV at the conduction-band bottom), under the conditions of growth that favour the defect most, with chemical potentials, counted from the elements at 0 K, of 0.00 eV for Cr and −3.31 eV for Sc, in equilibrium with solid Y₂O₃ from the Materials Project and solid YCrO₃ from the Materials Project. Where the energy is below zero, the defect would form until it had moved the Fermi level.", "At a charge of +1 the defect can capture an electron from the conduction-band bottom, which frees 4.33 eV. Its luminescence isn't settled, since its levels aren't, so these numbers are only for information. The atoms then move, by 1.2 amu^½ Å in mass-weighted distance, and give 0.91 eV to phonons, so the emission peaks at 3.42 eV. Of that relaxation, 0.35 eV is the correction for the cell's size, mostly for the ions' polarisation beyond it. The motion and its forces are only those within the cell. By the forces that set off that motion, the phonons' mean energy is 71 meV, and so the Huang–Rhys factor is 13. That makes the band 0.60 eV wide at half its height in the cold, and 0.64 eV at 300 K. The two states' parabolas cross 3.2 eV up, which is the classical barrier to capture without light. Any error in HSE06's gap passes into these energies.", "At a charge of +1 and −1 at least one starting structure didn't settle, or rearranged the whole cell, and is left out. Where Cr has a partly filled d or f shell, its levels are less sure, since r²SCAN misplaces such a shell. That near the conduction-band bottom, and at so high a charge, (−1/−3) may not lie in the gap at all, given the error of the correction for the cell's size.", "The levels on the other site are only for information, and are from r²SCAN's energies, counted from HSE06's valence-band top. On Sc1 it costs 0.59 eV less in mid-gap, and has (+2/+1) at 1.06 eV; (+1/0) at 2.05 eV; (0/−1) at 5.57 eV; (−1/−2) at 6.02 eV, though that isn't settled. On Sc1 the levels aren't settled, since at a charge of +3 a run didn't finish or didn't settle. So a lower state on another site may have been missed."]}, "run_times": {"this_property": ["Our DFT code, r²SCAN single point (20 atoms, 54 k-points): 10 s on 4 vCPUs (Intel Xeon 6975P-C).", "Our DFT code, HSE06 single point with band energies (20 atoms, 3×3×3 k-mesh, bands at 6 k-points): 87 s on 16 vCPUs (AMD EPYC).", "Our DFT code, r²SCAN single point with band energies (20 atoms, 81 k-points, bands at 4 k-points): 8 s on 4 vCPUs (AMD EPYC 9R45).", "Our DFT code, r²SCAN DFPT Γ-point phonons, permittivity and Born charges with their ground state (20 atoms, 54 k-points, further k-points of its own for the field's response): 1.7 min on 16 vCPUs (Intel Xeon).", "pydefect, finite-size charge corrections, 71 runs: 2 to 5 s each on 4 vCPUs, summing to 3.1 min.", "Its runs, timed or not, include those on the perfect crystal, and any on an element, but not those behind its hull of competing phases."]}}